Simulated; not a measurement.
{"series": "As in place of Al at the dislocations of AlAs", "what_changes": "the dislocation", "about": "These values are gathered from the members' own records, and the series may have further members that aren't given here. A pair of members is compared in the methods that have both. The methods disagree on it if two put it in opposite orders, each by more than any stated margin, and it's otherwise too close to tell if one is within that margin. Signs are counted likewise. A percentage is null where the mean size is within the margin. Agreement between methods doesn't show that they're right.", "quantities": [{"quantity": "the binding energy at the best place found, with the Fermi level at mid-gap unless a note says otherwise, in eV (positive for attraction)", "methods_and_checks": ["Plane-wave PAW DFT, on periodic arrays of dislocations 1 to 4 nm apart. r²SCAN relaxed the structures, and the other methods are single points. This kind of calculation missed its small check against measurements. In Si, r²SCAN binds neutral O 44% and neutral B 90% more strongly than measured, and neutral Au 53% more weakly, though measurements average over sites. A weaker check of sites, mostly against images of nitride alloys, passed with 9 of 10: in eight cases in GaN, AlN and diamond (four from one experiment) r²SCAN puts the solute on the observed side of the core, as its size alone would, and in GaN it picks the dislocation that gathers more Al, but not the one that gathers more Mg. Binding energies in other hosts, and the charge levels, are unchecked."], "members": [{"member": "90° Shockley partial (Al core; double period)", "note": "Its charge is +2 at the core and +1 in the perfect crystal. Its record lists doubts.", "r²SCAN": 2.01, "HSE06": 2.1, "dielectric-dependent r²SCAN hybrid": 2.13}, {"member": "90° Shockley partial (As core; double period)", "note": "Its charge is −2 at the core and +1 in the perfect crystal. Its record lists doubts."}, {"member": "30° Shockley partial (Al core)", "note": "Its charge is +2 at the core and +1 in the perfect crystal. Its record lists doubts.", "r²SCAN": 1.7, "HSE06": 1.82, "dielectric-dependent r²SCAN hybrid": 1.83}, {"member": "30° Shockley partial (As core)", "note": "Its charge is 0 at the core and +1 in the perfect crystal.", "r²SCAN": 0.82, "HSE06": 0.74, "dielectric-dependent r²SCAN hybrid": 0.79}, {"member": "perfect 60° dislocation (Al core)", "note": "Its charge is 0 at the core and +1 in the perfect crystal.", "r²SCAN": 3.04, "HSE06": 2.96, "dielectric-dependent r²SCAN hybrid": 3.11}, {"member": "perfect 60° dislocation (As core)", "note": "Its charge is +2 at the core and +1 in the perfect crystal. Its record lists doubts.", "r²SCAN": 1.07, "HSE06": 1.25, "dielectric-dependent r²SCAN hybrid": 1.16}]}]}